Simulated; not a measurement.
{"formula": "C13H19F2NO5", "space_group": "P-1", "property": "orbital make-up of the electronic states", "method": {"name": "r²SCAN+rVV10, with Löwdin's projections of the states", "program": "our DFT code", "known_error": "In our tests on 61 crystals, our DFT code and VASP agreed within 0.05 eV on a centre and 1 point on a share nine times in ten, but another choice of orbitals often changes a share by 10 to 60% of itself, and typically moves a centre by 0.1 eV, or by 0.3 for an early metal's d and 0.7 for a metal's p."}, "notes": ["Our DFT code projects the states on free atoms' orbitals, made orthogonal by Löwdin's method, and our own script averages over energy, so counts and shares are approximate.", "A shell's centre is the mean energy of the middle 80% of its filled states, over all its element's atoms, and its marks are the means around their 10% and 90% points. Its count includes its share of the bonds, so a formally empty shell has one too.", "Energies are from the valence-band top, and states are counted down to −12 eV. A shell may have gaps between its marks, so its centre is a mean and needn't be a level. Weight in a distant band can pull a mark far out, and the centre too.", "The shares of the highest filled and the lowest empty state are means over any states that are degenerate with them. Those within 0.3 eV can differ, since a flatter band nearby can outweigh that state.", "The rest of the states lies in shells that aren't named, such as most elements' outer s, or in no orbital, as between the atoms.", "The remaining notes are on the crystal's structure and ground state.", "In a crystal of molecules, the gap in r²SCAN+rVV10 was typically 35 to 45% narrower than by G₀W₀ in our tests."], "caution": "Some of these results are doubtful; see the notes after them.", "structure": {"cell": {"a": 5.677, "b": 9.784, "c": 12.951, "alpha": 91.79, "beta": 94.58, "gamma": 94.93}, "sites": [["C", "2i", 0.0101, 0.2388, 0.263], ["C", "2i", 0.0681, 0.7599, 0.6266], ["C", "2i", 0.1463, 0.2375, 0.4523], ["C", "2i", 0.201, 0.207, 0.99], ["C", "2i", 0.2044, 0.6377, 0.6002], ["C", "2i", 0.2099, 0.0983, 0.9057], ["C", "2i", 0.2425, 0.8869, 0.6147], ["C", "2i", 0.2312, 0.6769, 0.2694], ["C", "2i", 0.3444, 0.823, 0.287], ["C", "2i", 0.4071, 0.5761, 0.2465], ["C", "2i", 0.4539, 0.8897, 0.1933], ["C", "2i", 0.4463, 0.5424, 0.1401], ["C", "2i", 0.4703, 0.4807, 0.6735], ["H", "2i", 0.0921, 0.2383, 0.5311], ["H", "2i", 0.0344, 0.0642, 0.8695], ["H", "2i", 0.1408, 0.7757, 0.7957], ["H", "2i", 0.0842, 0.1662, 0.0467], ["H", "2i", 0.1179, 0.3329, 0.2476], ["H", "2i", 0.1169, 0.1526, 0.2522], ["H", "2i", 0.1303, 0.2992, 0.9593], ["H", "2i", 0.0892, 0.6759, 0.2074], ["H", "2i", 0.1565, 0.9793, 0.632], ["H", "2i", 0.153, 0.6532, 0.3419], ["H", "2i", 0.2338, 0.1442, 0.4392], ["H", "2i", 0.2743, 0.3262, 0.4459], ["H", "2i", 0.2783, 0.6006, 0.7576], ["H", "2i", 0.2969, 0.8911, 0.5358], ["H", "2i", 0.2989, 0.0111, 0.9344], ["H", "2i", 0.3491, 0.5706, -0.0021], ["H", "2i", 0.3755, 0.2339, 0.0303], ["H", "2i", 0.4015, 0.8854, 0.6681], ["H", "2i", 0.5033, 0.4549, 0.5942], ["O", "2i", 0.2351, 0.6023, 0.5116], ["O", "2i", 0.3084, 0.5988, 0.0699], ["O", "2i", 0.3548, 0.9718, 0.1418], ["O", "2i", 0.3384, 0.1558, 0.8207], ["O", "2i", 0.4015, 0.5351, 0.8845], ["N", "2i", 0.3094, 0.574, 0.6839], ["F", "2i", 0.1761, 0.9048, 0.3164], ["F", "2i", 0.4857, 0.1728, 0.632]], "relaxed_in": "r²SCAN+rVV10", "starting_structure": "a measured one from the Crystallography Open Database"}, "values": {"filled_shells": {"C 2p": {"electrons_per_atom": 2.7, "centre_eV": -4.76, "lower_mark_eV": -9.1, "upper_mark_eV": -1.9}, "H 1s": {"electrons_per_atom": 0.7, "centre_eV": -5.19, "lower_mark_eV": -11.0, "upper_mark_eV": -2.4}, "O 2p": {"electrons_per_atom": 4.6, "centre_eV": -3.85, "lower_mark_eV": -8.0, "upper_mark_eV": -0.9}, "N 2p": {"electrons_per_atom": 3.6, "centre_eV": -5.75, "lower_mark_eV": -9.9, "upper_mark_eV": -0.4}, "F 2p": {"electrons_per_atom": 5.2, "centre_eV": -5.36, "lower_mark_eV": -8.8, "upper_mark_eV": -3.3}}, "shares_within_0.3_eV_of_the_valence_band_top_percent": {"C 2p": 52, "O 2p": 21, "N 2p": 21, "H 1s": 2, "F 2p": 1, "the rest": 2}, "shares_within_0.3_eV_of_the_conduction_band_bottom_percent": {"C 2p": 70, "O 2p": 22, "N 2p": 2, "H 1s": 1, "the rest": 5}, "shares_of_the_highest_filled_state_percent": {"C 2p": 51, "N 2p": 21, "O 2p": 21, "H 1s": 2, "F 2p": 2, "the rest": 2}, "shares_of_the_lowest_empty_state_percent": {"C 2p": 69, "O 2p": 22, "H 1s": 2, "N 2p": 1, "the rest": 6}}, "ground_state": {"method": "r²SCAN+rVV10", "program": "our DFT code", "energy_above_hull_meV_per_atom": 190, "magnetic_order": "none"}, "notes_on_the_results": {"notes": ["What a shell has below the lowest energy that is counted, as in the 2s bands of N, O and F, is left out, so its count can be short. That limit may run through a band here, so the marks and centres of H 1s may depend on it.", "The remaining notes are on the crystal's structure and ground state.", "Its volume ends 7% smaller than in the measured structure from which it began. The calculation leaves out thermal and zero-point expansion."]}, "run_times": {"this_property": ["Our DFT code, r²SCAN+rVV10 single point with density of states (80 atoms, 45 k-points, 300-point k-mesh for the density of states): 3.5 min on 16 vCPUs (AMD EPYC)."]}}